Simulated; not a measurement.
{"material": "amorphous W₇₁Ni₂₉", "family": "amorphous metals", "design": {"base": "W", "second": "Ni", "second_percent": 29, "third": null, "third_percent": 0, "fourth": null, "fourth_percent": 0}, "nominal_atomic_percent": {"Ni": 29.0, "W": 71.0}, "method": "The learned potential PET-MAD-S 1.6 cooled 6 melts of about 100 atoms (starting temperature 2800 to 3000 K) at 22 to 68 K/ps, with its pressure corrected to DFT's, to 45% of their starting temperature, and then to 300 K in a few ps. r²SCAN then relaxed each glass's atoms and volume at 0 K. So fast a quench leaves more disorder than a real glass has, and the composition may really crystallise or unmix. VASP then calculated the cells in r²SCAN at one k-point, without spin. A cell counts as relaxed if no force is over 0.15 eV/Å. For the moduli, our DFT code relaxed the atoms of each cell further, to a tolerance of 0.01 eV/Å, in r²SCAN at one k-point, at VASP's volume and with spin treated as in VASP. In the cells that gave moduli, no atom moved by more than 0.04 Å. Our DFT code then relaxed the atoms again under each of six strains, at ±1%. A cell gives no moduli if an atom then moves by over 0.15 Å. The cells that stay elastic may be stiffer than the others. A standard error from two or three cells can be far too small. One k-point is coarse for a metal, so a finer mesh could move the moduli either way. The moduli are Voigt's averages, an upper bound. Neighbours are counted within the mean of their solid-angle shells, and their means are over the atoms. The mean bond length averages each kind of bond's median. The formation energy is from the elements' crystals and molecules, whose runs had their own cutoff and k-meshes, with no correction.", "check_against_measurements": {"summary": "Against measurements on amorphous metals, this method's mean error, and its root-mean-square error in a change, were: density 3% high and 9% (31 cases); Young's modulus 9% low and 17% (58 cases, and 2 with no value). Over amorphous materials of all sorts, they were 1% high and 2% for 50 bond lengths, and 1% high and 13% for 53 coordination numbers. No formation energy or thermal conductivity was compared. Magnetisations were compared almost only for alloys rich in Fe, Co and Ni. The spins start parallel, so a dilute alloy can keep a moment here and really be no ferromagnet, as Co₄₅Y₅₅ did, with 0.12 T. Moduli for which DFT relaxed the atoms under strain, as here, weren't compared with measurements. In those that were, a learned potential proposed how the atoms shift, which relaxes them less fully, and so gives stiffer values. So this record's method is probably further below measured moduli, on average, than that comparison shows.", "properties": {"density": {"bar": "missed, with an error in a change of 9%, against a bar of 5.5% and 80% for predicting no change", "least_change_taken_as_resolved": "10%"}, "Young's modulus": {"bar": "unchecked", "least_change_taken_as_resolved": "22%"}}}, "density_g_per_cm3": {"mean": 16.764, "standard_error": 0.009, "cells": 5}, "youngs_modulus_gpa": {"mean": 181.659, "standard_error": 9.656, "cells": 3}, "mean_coordination": {"mean": 12.58, "standard_error": 0.047, "cells": 5}, "mean_bond_length_angstrom": {"mean": 2.761, "standard_error": 0.004, "cells": 5}, "formation_energy_ev_per_atom": {"mean": 0.284, "standard_error": 0.004, "cells": 5}, "reuss_lower_bound_on_youngs_modulus_gpa": 169.441, "neighbours": {"Ni": {"Ni": {"number": 2.745, "median_distance_angstrom": 2.533}, "W": {"number": 8.738, "median_distance_angstrom": 2.657}}, "W": {"Ni": {"number": 3.569, "median_distance_angstrom": 2.657}, "W": {"number": 9.459, "median_distance_angstrom": 2.867}}}, "notes_on_the_results": {"remarks": ["1 of the 6 melts showed Bragg peaks at first, and ended amorphous only when cooled again, faster.", "Cell 1 gave no elastic constants. An atom moved by over 0.15 Å under a strain of 1%, which doesn't count as elastic.", "Cell 4 gave no elastic constants. An atom moved by over 0.15 Å under a strain of 1%, which doesn't count as elastic.", "Cell 5 gave no relaxation. The relaxation stalled."]}, "run_times": ["tight r²SCAN relaxation in our DFT code, 5 runs (100 atoms): 28 to 138 s each on 16 vCPUs (AMD EPYC, Intel Xeon).", "r²SCAN relaxations in our DFT code at a strain of each sign, 22 runs (100 atoms): 63 to 296 s each on 16 vCPUs (AMD EPYC, Intel Xeon)."]}